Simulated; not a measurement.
{"material": "amorphous Ga₀.₉Ti₀.₁O₁.₅₅ on GaN", "family": "amorphous insulators on GaN and silicon carbide", "design": {"channel": "GaN", "host": "Ga", "guest": "Ti", "share": 0.1, "nitrogen": 0}, "what": "one cell of amorphous Ga₀.₉Ti₀.₁O₁.₅₅", "formula": "Ga42Ti5O73", "method": "Quenched from the melt with the learned potential PET-MAD, which also gave the vibrations, and relaxed with its cell in r²SCAN (our DFT code). The gap with vibrations is from one snapshot, so its difference from the gap at rest is noisy. A gap is at Γ. It passes over one filled level for every 20 anions, and up to as many empty ones that are spread over fewer than ten atoms. The optical permittivity is from r²SCAN in VASP.", "check_against_measurements": {"summary": "Barriers for holes were compared with 18 photoemission values from three groups, mostly of simple oxides on GaN. A change of insulator within one group's values was 0.63 eV off, against 1.03 eV for predicting no change, but among the metal oxides alone it was hardly better than predicting no change. Barriers for electrons failed the same check (1.6 eV off, no better than no change), and oxynitrides, the interface's own dipole and the other properties are unchecked.", "properties": {"barrier for holes": {"bar": "missed, with an error in a change of 0.63 eV, where 0.5 was allowed and predicting no change gives 1.03", "least_change_taken_as_resolved": "0.65 eV"}}, "failed": {"barrier for electrons": "an error in a change of 1.63 eV, against a bar of 0.50 and 1.60 for predicting no change"}}, "known_limit": "Against 12 measured cases on GaN and SiC, ten of this method's conduction edges were within about 0.8 eV, as often high as low. MgO's was about 3 eV too low, and that of an oxide of Al and Ti 1.5 eV too high. So a change in the barrier for electrons between insulators was no better than predicting none.", "caveats": ["By our own rule, a cell is partly crystallised if its cations' strongest Bragg peak is over half a perfect crystal's. Glassy ones have 0.15 to 0.4 of it, and some lie between.", "The hybrid's gaps of these glasses can miss those of real films by about 2 eV either way. Silica's is 9.9 eV against a measured 8.9 (Afanas'ev and Stesmans, 2000), and MgO's barriers on GaN are 2.3 eV for holes and 0.1 for electrons, against a measured 1.2 and 2.8 (Supardan and colleagues, 2019)."], "quench_ps": 14.4, "partly_crystallised": false, "density_g_cm3": 5.035, "optical_permittivity_zz": 3.636, "gap_ev": {"r2scan": 2.979, "hse06": 4.128, "dielectric_dependent_pbe0": 5.118, "dielectric_dependent_pbe0_with_vibrations": 4.84}, "cations": {"Ga": {"anions_around": 4.548, "median_bond_angstrom": 1.892}, "Ti": {"anions_around": 5.4, "median_bond_angstrom": 1.944}}, "largest_force_left_ev_angstrom": 0.028, "structure_from_learned_potential": {"lattice_angstrom": [[11.262, 0.0, 0.0], [0.0, 11.262, 0.0], [0.0, 0.0, 11.262]], "sites_fractional": [["Ga", 0.1433, 0.4448, 0.7999], ["O", 0.3084, 0.7936, 0.668], ["Ga", 0.8758, 0.7548, 0.0115], ["O", 0.2316, 0.7841, 0.2781], ["O", 0.5405, 0.3387, 0.3401], ["O", 0.1147, 0.9341, 0.1629], ["O", 0.2963, 0.1815, 0.5337], ["Ga", 0.9198, 0.1027, 0.6083], ["O", 0.4213, 0.769, 0.8483], ["Ga", 0.3349, 0.9084, 0.8037], ["O", 0.3961, 0.2256, 0.7381], ["Ti", 0.7431, 0.0244, 0.823], ["O", 0.7088, 0.1038, 0.9515], ["O", 0.4568, 0.5356, 0.6738], ["Ga", 0.1654, 0.2837, 0.5434], ["O", 0.52, 0.2231, 0.0557], ["O", 0.6621, 0.3768, 0.5783], ["O", 0.8965, 0.9482, 0.5857], ["O", 0.6069, 0.3121, 0.8333], ["O", 0.2471, 0.5735, 0.7631], ["O", 0.5258, 0.1413, 0.5035], ["O", 0.811, 0.8629, 0.1275], ["O", 0.8375, 0.2394, 0.5863], ["O", 0.2499, 0.6415, 0.5036], ["O", 0.8537, 0.7226, 0.8447], ["Ga", 0.9517, 0.936, 0.1603], ["Ga", 0.2681, 0.4513, 0.3225], ["O", 0.6738, 0.8735, 0.8336], ["Ga", 0.5864, 0.4975, 0.3152], ["Ga", 0.4615, 0.8212, 0.607], ["Ga", 0.391, 0.5717, 0.119], ["Ti", 0.6287, 0.5686, 0.0117], ["Ga", 0.6578, 0.8706, 0.1876], ["O", 0.1968, 0.0393, 0.3696], ["O", 0.3819, 0.5788, 0.2905], ["O", 0.1492, 0.4436, 0.9814], ["Ga", 0.4774, 0.3108, 0.1899], ["Ga", 0.6748, 0.2676, 0.9799], ["O", 0.4524, 0.9645, 0.679], ["O", 0.7471, 0.452, 0.3159], ["O", 0.434, 0.4803, 0.9278], ["Ga", 0.4459, 0.327, 0.8625], ["Ga", 0.9839, 0.2029, 0.8558], ["O", 0.6393, 0.0331, 0.2427], ["Ga", 0.1269, 0.8953, 0.3361], ["O", 0.0845, 0.8021, 0.7571], ["O", 0.7525, 0.183, 0.3815], ["O", 0.8491, 0.3115, 0.8169], ["Ga", 0.9847, 0.6695, 0.7688], ["O", 0.1085, 0.0942, 0.9106], ["Ga", 0.0195, 0.4252, 0.3488], ["O", 0.9108, 0.0925, 0.1785], ["O", 0.9592, 0.2776, 0.9996], ["O", 0.1183, 0.2781, 0.7876], ["Ga", 0.8551, 0.8736, 0.4528], ["Ga", 0.5524, 0.7929, 0.9399], ["Ga", 0.8143, 0.4146, 0.1712], ["Ga", 0.2312, 0.3264, 0.0533], ["Ga", 0.8725, 0.5957, 0.5369], ["Ga", 0.2421, 0.1637, 0.8168], ["O", 0.0106, 0.6537, 0.6056], ["O", 0.7604, 0.5821, 0.6613], ["Ga", 0.1844, 0.7958, 0.0959], ["Ga", 0.4986, 0.1175, 0.6675], ["Ga", 0.2598, 0.1054, 0.2369], ["O", 0.8053, 0.7172, 0.4534], ["O", 0.9353, 0.3235, 0.254], ["O", 0.5028, 0.6756, 0.0566], ["O", 0.5658, 0.9095, 0.054], ["O", 0.5825, 0.5867, 0.4497], ["O", 0.9032, 0.075, 0.7802], ["O", 0.3305, 0.4036, 0.1628], ["O", 0.2476, 0.6427, 0.0746], ["O", 0.9136, 0.4498, 0.472], ["O", 0.9942, 0.5167, 0.8262], ["O", 0.5509, 0.4761, 0.1507], ["O", 0.2213, 0.0189, 0.7261], ["O", 0.9614, 0.8911, 0.3297], ["O", 0.148, 0.8799, 0.5143], ["Ga", 0.0022, 0.2218, 0.144], ["O", 0.0716, 0.1471, 0.5665], ["Ti", 0.083, 0.9357, 0.8737], ["Ga", 0.8956, 0.4275, 0.9328], ["Ga", 0.0912, 0.559, 0.0934], ["O", 0.6162, 0.7447, 0.2717], ["O", 0.7457, 0.6581, 0.0543], ["Ti", 0.1643, 0.7517, 0.6099], ["Ga", 0.7765, 0.3356, 0.454], ["O", 0.6917, 0.9175, 0.447], ["O", 0.3164, 0.2514, 0.9405], ["O", 0.3565, 0.4125, 0.4646], ["O", 0.4538, 0.8049, 0.4459], ["O", 0.1745, 0.4197, 0.6281], ["O", 0.9296, 0.4977, 0.0834], ["O", 0.6623, 0.1173, 0.7127], ["O", 0.4145, 0.0252, 0.8981], ["O", 0.1204, 0.5198, 0.2577], ["Ga", 0.4012, 0.6044, 0.8217], ["Ga", 0.7622, 0.1419, 0.2228], ["O", 0.378, 0.2062, 0.2846], ["O", 0.6051, 0.7448, 0.6212], ["Ga", 0.7112, 0.7207, 0.7528], ["O", 0.1627, 0.2118, 0.1508], ["Ga", 0.6072, 0.5338, 0.6023], ["O", 0.9588, 0.9072, 0.9679], ["Ga", 0.727, 0.2864, 0.7072], ["Ga", 0.6375, 0.0652, 0.4133], ["Ga", 0.3395, 0.7123, 0.3755], ["Ga", 0.4198, 0.2564, 0.4376], ["O", 0.2148, 0.8733, 0.9427], ["O", 0.7332, 0.4321, 0.9926], ["O", 0.3541, 0.0214, 0.1347], ["O", 0.7361, 0.2709, 0.1345], ["O", 0.6103, 0.641, 0.8585], ["Ga", 0.6302, 0.7509, 0.4332], ["Ti", 0.4729, 0.0511, 0.0403], ["O", 0.1509, 0.3392, 0.3893], ["Ga", 0.3084, 0.5109, 0.5948], ["Ga", 0.2011, 0.0418, 0.5469], ["O", 0.0301, 0.7124, 0.068]]}, "structure_after_r2scan": {"lattice_angstrom": [[11.227, -0.005, 0.242], [-0.005, 11.169, 0.119], [0.242, 0.119, 11.411]], "sites_fractional": [["Ga", 0.1514, 0.4438, 0.8056], ["O", 0.308, 0.7942, 0.6705], ["Ga", 0.8612, 0.7611, 0.995], ["O", 0.2462, 0.7923, 0.2926], ["O", 0.5471, 0.3392, 0.3431], ["O", 0.1009, 0.9178, 0.1607], ["O", 0.298, 0.1826, 0.5329], ["Ga", 0.9234, 0.0989, 0.6065], ["O", 0.4122, 0.7701, 0.8582], ["Ga", 0.3227, 0.9026, 0.8037], ["O", 0.4055, 0.2202, 0.7385], ["Ti", 0.7662, 0.0094, 0.8356], ["O", 0.7296, 0.1022, 0.9527], ["O", 0.4634, 0.5286, 0.6734], ["Ga", 0.17, 0.2905, 0.5471], ["O", 0.5255, 0.2159, 0.0649], ["O", 0.6629, 0.3667, 0.5796], ["O", 0.8959, 0.9411, 0.5983], ["O", 0.613, 0.2943, 0.8326], ["O", 0.2621, 0.565, 0.7692], ["O", 0.5313, 0.1386, 0.5093], ["O", 0.8105, 0.8627, 0.126], ["O", 0.8372, 0.2311, 0.5796], ["O", 0.256, 0.6425, 0.5118], ["O", 0.8434, 0.7025, 0.8361], ["Ga", 0.9399, 0.9279, 0.1881], ["Ga", 0.2709, 0.4534, 0.3282], ["O", 0.6736, 0.8679, 0.8438], ["Ga", 0.5946, 0.4994, 0.317], ["Ga", 0.4654, 0.8245, 0.6134], ["Ga", 0.3692, 0.5954, 0.1339], ["Ti", 0.6197, 0.5604, 0.0096], ["Ga", 0.6504, 0.8749, 0.1824], ["O", 0.1832, 0.0505, 0.367], ["O", 0.3797, 0.5854, 0.2973], ["O", 0.1519, 0.4484, 0.9852], ["Ga", 0.4874, 0.3179, 0.1923], ["Ga", 0.6771, 0.2625, 0.9798], ["O", 0.4543, 0.9637, 0.6907], ["O", 0.7544, 0.4516, 0.3211], ["O", 0.4455, 0.4718, 0.9262], ["Ga", 0.4527, 0.3254, 0.8542], ["Ga", 0.9923, 0.2096, 0.8505], ["O", 0.6426, 0.032, 0.2474], ["Ga", 0.1346, 0.8982, 0.334], ["O", 0.0779, 0.7987, 0.7475], ["O", 0.7554, 0.1825, 0.3767], ["O", 0.861, 0.3144, 0.8043], ["Ga", 0.9806, 0.6634, 0.7605], ["O", 0.1017, 0.0891, 0.918], ["Ga", 0.0202, 0.4188, 0.3439], ["O", 0.9117, 0.0896, 0.1737], ["O", 0.956, 0.2793, 0.9938], ["O", 0.1394, 0.2761, 0.7979], ["Ga", 0.8558, 0.8684, 0.4688], ["Ga", 0.545, 0.7937, 0.9438], ["Ga", 0.8196, 0.411, 0.1783], ["Ga", 0.2459, 0.3405, 0.0542], ["Ga", 0.8756, 0.5894, 0.5346], ["Ga", 0.2553, 0.1526, 0.8314], ["O", 0.0096, 0.6532, 0.599], ["O", 0.7581, 0.5746, 0.6572], ["Ga", 0.1582, 0.8007, 0.0635], ["Ga", 0.5172, 0.1123, 0.6752], ["Ga", 0.2578, 0.1273, 0.2463], ["O", 0.8077, 0.7124, 0.4517], ["O", 0.9415, 0.3179, 0.2484], ["O", 0.4915, 0.6721, 0.0586], ["O", 0.5521, 0.9167, 0.0548], ["O", 0.5848, 0.5859, 0.4501], ["O", 0.925, 0.0795, 0.7727], ["O", 0.3377, 0.4187, 0.1636], ["O", 0.2305, 0.655, 0.0783], ["O", 0.9158, 0.4432, 0.4704], ["O", 0.0017, 0.5154, 0.8285], ["O", 0.5696, 0.4733, 0.1565], ["O", 0.211, 0.0201, 0.7265], ["O", 0.9647, 0.8942, 0.3458], ["O", 0.1548, 0.8864, 0.5152], ["Ga", 0.0065, 0.2192, 0.1317], ["O", 0.0731, 0.1537, 0.5669], ["Ti", 0.0608, 0.9489, 0.8471], ["Ga", 0.8901, 0.4281, 0.9262], ["Ga", 0.0781, 0.5602, 0.0902], ["O", 0.6154, 0.7475, 0.2727], ["O", 0.7257, 0.669, 0.0396], ["Ti", 0.1654, 0.7551, 0.6078], ["Ga", 0.7779, 0.3299, 0.4548], ["O", 0.6967, 0.9157, 0.4516], ["O", 0.3278, 0.2503, 0.9484], ["O", 0.3571, 0.413, 0.4698], ["O", 0.4627, 0.8091, 0.4544], ["O", 0.1709, 0.4252, 0.6312], ["O", 0.9174, 0.4995, 0.0774], ["O", 0.679, 0.1023, 0.7207], ["O", 0.3812, 0.0292, 0.9015], ["O", 0.1148, 0.5199, 0.2502], ["Ga", 0.4164, 0.6013, 0.8226], ["Ga", 0.7633, 0.1444, 0.2199], ["O", 0.3779, 0.2216, 0.2903], ["O", 0.6079, 0.7469, 0.6236], ["Ga", 0.7046, 0.714, 0.7512], ["O", 0.1662, 0.2241, 0.1493], ["Ga", 0.6116, 0.5245, 0.5983], ["O", 0.9143, 0.9098, 0.9149], ["Ga", 0.7353, 0.2765, 0.708], ["Ga", 0.642, 0.0631, 0.4149], ["Ga", 0.3472, 0.7204, 0.387], ["Ga", 0.4272, 0.2582, 0.4433], ["O", 0.1892, 0.8739, 0.9203], ["O", 0.7256, 0.4325, 0.9709], ["O", 0.3435, 0.0319, 0.1438], ["O", 0.7371, 0.2762, 0.1318], ["O", 0.5941, 0.6383, 0.855], ["Ga", 0.6332, 0.7515, 0.4323], ["Ti", 0.4535, 0.057, 0.0372], ["O", 0.1545, 0.3434, 0.3916], ["Ga", 0.3129, 0.5109, 0.602], ["Ga", 0.2001, 0.0465, 0.5484], ["O", 0.0132, 0.7131, 0.044]]}, "run_times": ["r²SCAN and HSE06 on the channel's crystal in our DFT code (4 atoms): 11 s on 16 vCPUs (Intel Xeon).", "melt, quench and vibrations of the glass with PET-MAD, 6 runs (120 atoms): 1,070 to 3,274 s each on 4 vCPUs (AMD EPYC, Intel Xeon).", "r²SCAN relaxation of the glass in our DFT code, 6 runs (120 atoms): 166 to 704 s each on 16 vCPUs (AMD EPYC, Intel Xeon).", "levels of the glass in our DFT code, once with HSE06 and twice with dielectric-dependent PBE0, 6 runs (120 atoms): 421 to 1,448 s each on 16 vCPUs (AMD EPYC, Intel Xeon).", "melt and quench of the insulator on the channel with PET-MAD, 10 runs (302 atoms): 1,034 to 2,246 s each on 16 vCPUs (AMD EPYC, Intel Xeon).", "r²SCAN relaxation of the stack in our DFT code, 10 runs (392 atoms): 393 to 723 s each on 16 vCPUs (AMD EPYC, Intel Xeon)."]}